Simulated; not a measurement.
{"material": "amorphous Al₀.₆La₀.₄O₁.₅ on monolayer MoS₂", "family": "amorphous insulators on monolayer channels", "design": {"channel": "MoS2", "host": "Al", "guest": "La", "share": 0.4, "nitrogen": 0}, "what": "one periodic stack of amorphous Al₀.₆La₀.₄O₁.₅ and monolayer MoS₂, with two interfaces", "formula": "Al29La19Mo12H8O76S24", "method": "A stack is periodic, with one perfect trigonal prismatic sheet of 12 formula units between the two faces of a film of the insulator. The film was melted and quenched alone by the learned potential PET-MAD, with every mass set to 25 u, and four hydrogens on each face, which extra anions balance (two H₂O in an oxide). Restraints kept it within 21 Å, the anions apart, and each hydrogen on an anion near its face. That potential, with D3's dispersion, laid the sheet on the film and set the stack's height. Then r²SCAN+rVV10 relaxed its atoms for up to about eight steps at Γ, and r²SCAN at one other k-point lined up the sheet and the film's middle by the potentials at their atoms. The insulator's edges are medians over 6 cells of the glass alone, which PET-MAD quenched and r²SCAN relaxed. They are from PBE0 with 1/ε∞ of exact exchange, in one snapshot of PET-MAD's zero-point and 300 K vibrations. The sheet is cut from the 2H crystal, as r²SCAN+rVV10 relaxes that. Its edges are the free sheet's in HSE06, each moved as spin–orbit coupling moves r²SCAN's. The code is our DFT code, but for the crystal, the spin–orbit shifts and the glass's ε∞, which are VASP's.", "check_against_measurements": {"summary": "This method failed its check, against 20 barriers for holes by photoemission on MoS₂ and WS₂ of one or more layers. A change of insulator was 1.31 eV off (root mean square), where 0.5 was allowed and predicting no change gives 1.28. The values were 1.0 eV off, and the worst, one each of TiO₂ and ZnO, 2.5 eV. Three changes of channel on silica were 0.95 eV off, against 0.57. Six conduction edges by internal photoemission were from 0.4 eV too low to 1.4 eV too high. These figures are from before hydrogen was tethered to the anions in the melt. The channel's gap, which the barrier for electrons subtracts, is unchecked, as are the density, the permittivity and the bonds.", "properties": {}}, "caveats": ["The barriers rest on the dipoles of the film's faces, which the potential and the assumed amount of hydrogen set, and the standard errors leave that out. The potential feels no long-range field, and nothing keeps a film unpolarised. So a stack's barriers are for the film's middle, between faces whose own can differ by 2 eV. An insulator that is grown on a sheet may meet it quite differently, and its screening of the sheet's gap isn't included.", "A stack has a gap if r²SCAN gives it over 0.3 eV at its one k-point. The others are averaged in, and the mean is unsound if they are the majority.", "By our own rule, a cell is partly crystallised if its cations' strongest Bragg peak is over half a perfect crystal's. Glassy ones have 0.15 to 0.4 of it, and some lie between.", "The hybrid's gaps of these glasses can miss those of real films by about 2 eV either way. Silica's is 9.9 eV against a measured 8.9 (Afanas'ev and Stesmans, 2000).", "The quick quench leaves defects in some films, such as molecules of water, or silicon with under four anions."], "against_photoemission": "This very pair wasn't compared. In the check's Al₂O₃ on monolayer MoS₂, the insulator's conduction edge over the channel's valence edge is 0.31 eV above one group's measured value, and the barrier for holes is 0.61 eV below one group's measured value. In the check's Al₂O₃ on multilayer MoS₂, the barrier for holes is within 0.1 eV of the median of 2 series of measurements (whose values span 0.0 eV). In the check's Al₀.₇₁Hf₀.₂₉O₁.₆₅ on multilayer MoS₂, the barrier for holes is 0.25 eV below one group's measured value. This design may miss by another amount.", "this_stack": {"electron_barrier_ev": 3.001, "hole_barrier_ev": 1.236, "r2scan_gap_at_one_k_point_ev": 1.793}, "mean_of_all_stacks": {"electron_barrier_ev": 3.231, "hole_barrier_ev": 1.006, "percent_with_a_gap": 100.0}, "partly_crystallised": false, "strongest_bragg_peak_of_the_cations": 0.252, "closest_pair_across_without_hydrogen": {"atoms": "S–O", "angstrom": 2.85}, "hydrogens_on_no_anion": 0, "oxygens_with_two_or_more_hydrogens": 0, "quench_ps": 14.7, "structure_from_learned_potential": {"lattice_angstrom": [[11.0, 0.0, 0.0], [-5.5, 9.526, 0.0], [0.0, 0.0, 26.771]], "sites_fractional": [["Mo", 0.1786, 0.6618, 0.0535], ["S", 0.8458, 0.3293, 0.9952], ["S", 0.8446, 0.3281, 0.1112], ["Mo", 0.346, 0.9969, 0.0529], ["S", 0.0118, 0.6612, 0.9952], ["S", 0.0122, 0.6636, 0.1111], ["Mo", 0.18, 0.1634, 0.0526], ["S", 0.8453, 0.8283, 0.9949], ["S", 0.8489, 0.8304, 0.1108], ["Mo", 0.3445, 0.4944, 0.0537], ["S", 0.0125, 0.1627, 0.9951], ["S", 0.0133, 0.1623, 0.111], ["Mo", 0.5126, 0.8293, 0.0537], ["S", 0.1796, 0.4956, 0.9958], ["S", 0.1786, 0.4958, 0.1118], ["Mo", 0.5124, 0.3295, 0.0531], ["S", 0.1794, 0.9968, 0.9944], ["S", 0.1793, 0.9971, 0.1106], ["Mo", 0.6806, 0.6622, 0.0539], ["S", 0.3466, 0.3308, 0.9948], ["S", 0.3455, 0.3284, 0.1111], ["Mo", 0.8462, 0.9953, 0.0531], ["S", 0.5131, 0.6617, 0.997], ["S", 0.5115, 0.6618, 0.1113], ["Mo", 0.6789, 0.1624, 0.0529], ["S", 0.3461, 0.8288, 0.9955], ["S", 0.3455, 0.8301, 0.1112], ["Mo", 0.845, 0.4952, 0.0534], ["S", 0.5131, 0.1635, 0.995], ["S", 0.5128, 0.1633, 0.111], ["Mo", 0.0132, 0.8299, 0.0525], ["S", 0.6793, 0.496, 0.9953], ["S", 0.6787, 0.4952, 0.1118], ["Mo", 0.0124, 0.3292, 0.0534], ["S", 0.6789, 0.9952, 0.9952], ["S", 0.6798, 0.9964, 0.1112], ["O", 0.0801, 0.6668, 0.8027], ["Al", 0.2135, 0.7538, 0.3002], ["Al", 0.5449, 0.0725, 0.6649], ["La", 0.8656, 0.4791, 0.645], ["O", 0.6877, 0.7575, 0.2027], ["Al", 0.818, 0.8556, 0.3402], ["O", 0.854, 0.9961, 0.3761], ["O", 0.371, 0.4521, 0.5063], ["O", 0.2204, 0.6241, 0.4209], ["O", 0.7725, 0.5866, 0.262], ["La", 0.0213, 0.994, 0.4355], ["O", 0.8497, 0.3882, 0.8364], ["O", 0.9521, 0.7506, 0.4741], ["La", 0.794, 0.0082, 0.7183], ["O", 0.646, 0.0374, 0.8611], ["La", 0.3184, 0.4447, 0.8416], ["O", 0.5284, 0.3682, 0.719], ["O", 0.057, 0.4418, 0.6337], ["La", 0.2829, 0.8616, 0.7447], ["O", 0.9559, 0.1468, 0.4626], ["O", 0.1435, 0.8163, 0.569], ["O", 0.6883, 0.239, 0.6829], ["La", 0.2417, 0.5389, 0.5655], ["O", 0.499, 0.5479, 0.3914], ["Al", 0.0422, 0.8518, 0.322], ["O", 0.6348, 0.022, 0.514], ["Al", 0.9739, 0.7335, 0.5367], ["O", 0.0665, 0.5007, 0.5113], ["O", 0.2124, 0.5959, 0.3002], ["Al", 0.7633, 0.741, 0.2559], ["O", 0.2238, 0.2135, 0.8625], ["Al", 0.4452, 0.7334, 0.6795], ["Al", 0.5338, 0.8513, 0.8469], ["O", 0.8283, 0.0677, 0.5953], ["O", 0.1419, 0.0216, 0.3496], ["O", 0.932, 0.4895, 0.3222], ["Al", 0.7177, 0.199, 0.8215], ["O", 0.4829, 0.8713, 0.4045], ["O", 0.1036, 0.3807, 0.8034], ["O", 0.1507, 0.5321, 0.8802], ["O", 0.9857, 0.2009, 0.6796], ["La", 0.7314, 0.066, 0.4269], ["O", 0.8683, 0.5558, 0.5567], ["O", 0.8273, 0.4748, 0.7424], ["O", 0.9003, 0.7696, 0.3695], ["O", 0.5263, 0.6357, 0.6979], ["Al", 0.2022, 0.6936, 0.852], ["O", 0.5539, 0.0707, 0.5999], ["O", 0.5567, 0.5682, 0.7982], ["Al", 0.2291, 0.2139, 0.5868], ["O", 0.8035, 0.3414, 0.4721], ["O", 0.4004, 0.7636, 0.5086], ["Al", 0.493, 0.4992, 0.7393], ["O", 0.0914, 0.3597, 0.3663], ["Al", 0.0052, 0.3854, 0.8533], ["O", 0.6561, 0.7813, 0.56], ["O", 0.675, 0.8267, 0.461], ["Al", 0.3559, 0.2899, 0.4848], ["O", 0.3887, 0.8803, 0.3047], ["O", 0.5504, 0.9216, 0.6912], ["O", 0.924, 0.2174, 0.8837], ["O", 0.9246, 0.9786, 0.8638], ["O", 0.9178, 0.8822, 0.2837], ["La", 0.5518, 0.5622, 0.6151], ["O", 0.0153, 0.7777, 0.6688], ["Al", 0.8906, 0.4218, 0.5265], ["O", 0.0686, 0.7528, 0.2695], ["La", 0.3832, 0.0284, 0.3677], ["La", 0.6254, 0.5976, 0.4585], ["La", 0.0679, 0.9163, 0.8375], ["O", 0.8283, 0.1424, 0.7917], ["O", 0.8379, 0.2945, 0.5762], ["O", 0.3676, 0.7961, 0.8201], ["Al", 0.6583, 0.3247, 0.4392], ["Al", 0.9768, 0.2511, 0.6152], ["Al", 0.9252, 0.5742, 0.2656], ["O", 0.9369, 0.8529, 0.5721], ["O", 0.6816, 0.8574, 0.8154], ["O", 0.825, 0.8051, 0.7467], ["Al", 0.6547, 0.3216, 0.7351], ["O", 0.4234, 0.2455, 0.3323], ["Al", 0.7101, 0.1149, 0.5686], ["Al", 0.724, 0.7208, 0.8014], ["O", 0.1848, 0.8182, 0.8887], ["La", 0.1262, 0.4273, 0.7215], ["O", 0.2826, 0.6705, 0.7091], ["La", 0.1359, 0.3787, 0.449], ["O", 0.9581, 0.4757, 0.2232], ["O", 0.3569, 0.3465, 0.6251], ["O", 0.3852, 0.0452, 0.6865], ["O", 0.473, 0.702, 0.886], ["O", 0.111, 0.2733, 0.574], ["O", 0.1499, 0.7916, 0.3567], ["La", 0.987, 0.6176, 0.4084], ["La", 0.4338, 0.6914, 0.344], ["Al", 0.8916, 0.5528, 0.8023], ["O", 0.6063, 0.1804, 0.4012], ["O", 0.2383, 0.2284, 0.4334], ["Al", 0.5856, 0.8404, 0.5127], ["La", 0.2827, 0.1793, 0.7047], ["Al", 0.0588, 0.434, 0.3125], ["O", 0.7261, 0.4884, 0.4084], ["O", 0.5282, 0.325, 0.477], ["O", 0.3101, 0.3949, 0.7491], ["Al", 0.8142, 0.0378, 0.8459], ["O", 0.74, 0.5873, 0.6585], ["O", 0.2967, 0.9168, 0.4576], ["Al", 0.3428, 0.7837, 0.4471], ["Al", 0.0777, 0.886, 0.616], ["Al", 0.8473, 0.7504, 0.6875], ["O", 0.595, 0.2028, 0.784], ["O", 0.8415, 0.6708, 0.8269], ["O", 0.2857, 0.1613, 0.5331], ["O", 0.3987, 0.4736, 0.2924], ["O", 0.0568, 0.3028, 0.2725], ["La", 0.6025, 0.4639, 0.3308], ["O", 0.8036, 0.8615, 0.6544], ["La", 0.366, 0.9903, 0.535], ["Al", 0.8111, 0.8986, 0.5913], ["O", 0.4173, 0.6795, 0.6176], ["O", 0.6606, 0.7364, 0.3107], ["La", 0.2136, 0.2485, 0.329], ["O", 0.1859, 0.9985, 0.7639], ["O", 0.1667, 0.0645, 0.6265], ["H", 0.6782, 0.8383, 0.1973], ["H", 0.0021, 0.5147, 0.1918], ["H", 0.3817, 0.4914, 0.2587], ["H", 0.0328, 0.3074, 0.2383], ["H", 0.2266, 0.8425, 0.9215], ["H", 0.1315, 0.1779, 0.8773], ["H", 0.5088, 0.7019, 0.919], ["H", 0.9317, 0.2064, 0.9192]]}, "structure_after_r2scan": {"lattice_angstrom": [[11.0, 0.0, 0.0], [-5.5, 9.526, 0.0], [0.0, 0.0, 26.771]], "sites_fractional": [["Mo", 0.2118, 0.6491, 0.052], ["S", 0.8781, 0.3174, 0.9947], ["S", 0.8774, 0.3152, 0.1111], ["Mo", 0.3787, 0.9832, 0.0522], ["S", 0.044, 0.6482, 0.994], ["S", 0.0463, 0.6514, 0.1101], ["Mo", 0.2122, 0.1502, 0.0526], ["S", 0.8781, 0.8156, 0.9938], ["S", 0.8805, 0.8161, 0.1107], ["Mo", 0.3778, 0.4818, 0.0526], ["S", 0.0449, 0.1491, 0.9944], ["S", 0.0448, 0.1489, 0.111], ["Mo", 0.545, 0.8158, 0.0522], ["S", 0.2117, 0.4812, 0.9943], ["S", 0.2114, 0.4829, 0.111], ["Mo", 0.5455, 0.3164, 0.0528], ["S", 0.2122, 0.985, 0.994], ["S", 0.212, 0.983, 0.1106], ["Mo", 0.7129, 0.6494, 0.0529], ["S", 0.3792, 0.3164, 0.9941], ["S", 0.3784, 0.316, 0.1112], ["Mo", 0.8782, 0.9818, 0.0525], ["S", 0.5462, 0.6482, 0.9948], ["S", 0.544, 0.6482, 0.1105], ["Mo", 0.7114, 0.1492, 0.0522], ["S", 0.3783, 0.8161, 0.9938], ["S", 0.3784, 0.816, 0.1105], ["Mo", 0.8783, 0.483, 0.053], ["S", 0.5454, 0.1504, 0.9939], ["S", 0.545, 0.1488, 0.1108], ["Mo", 0.0456, 0.8168, 0.0518], ["S", 0.7121, 0.4828, 0.9945], ["S", 0.7121, 0.4829, 0.1116], ["Mo", 0.0446, 0.3158, 0.0528], ["S", 0.712, 0.9823, 0.9938], ["S", 0.7114, 0.9829, 0.1103], ["O", 0.0667, 0.6581, 0.8065], ["Al", 0.2063, 0.767, 0.2985], ["Al", 0.5255, 0.06, 0.6708], ["La", 0.8322, 0.4492, 0.6403], ["O", 0.7075, 0.7995, 0.195], ["Al", 0.8103, 0.8639, 0.3333], ["O", 0.8216, 0.9903, 0.3717], ["O", 0.3406, 0.4458, 0.4994], ["O", 0.1715, 0.6244, 0.4328], ["O", 0.7747, 0.6015, 0.2491], ["La", 0.0009, 0.9958, 0.4314], ["O", 0.843, 0.3894, 0.8432], ["O", 0.9691, 0.7798, 0.4737], ["La", 0.7734, 0.9901, 0.725], ["O", 0.6361, 0.0376, 0.8632], ["La", 0.314, 0.4451, 0.8446], ["O", 0.5178, 0.3688, 0.7218], ["O", 0.0145, 0.4001, 0.6421], ["La", 0.2341, 0.8385, 0.7414], ["O", 0.9271, 0.1426, 0.4601], ["O", 0.1389, 0.8224, 0.5704], ["O", 0.6694, 0.2282, 0.6882], ["La", 0.2352, 0.5252, 0.5659], ["O", 0.4496, 0.5275, 0.3754], ["Al", 0.041, 0.87, 0.3184], ["O", 0.6242, 0.0213, 0.5179], ["Al", 0.9719, 0.7516, 0.5369], ["O", 0.0397, 0.4654, 0.5245], ["O", 0.199, 0.6059, 0.2967], ["Al", 0.7705, 0.7582, 0.2473], ["O", 0.2021, 0.2059, 0.8696], ["Al", 0.4259, 0.7239, 0.6834], ["Al", 0.5222, 0.8543, 0.8446], ["O", 0.8264, 0.0873, 0.602], ["O", 0.1366, 0.0393, 0.3461], ["O", 0.9174, 0.4983, 0.3151], ["Al", 0.7094, 0.2043, 0.8252], ["O", 0.4605, 0.8355, 0.4007], ["O", 0.0983, 0.3789, 0.8118], ["O", 0.1454, 0.5383, 0.8859], ["O", 0.0082, 0.1808, 0.6902], ["La", 0.7016, 0.049, 0.4265], ["O", 0.8652, 0.5747, 0.5556], ["O", 0.8183, 0.4686, 0.7475], ["O", 0.8957, 0.7855, 0.3646], ["O", 0.5208, 0.64, 0.7023], ["Al", 0.1948, 0.6952, 0.8539], ["O", 0.5356, 0.0534, 0.6059], ["O", 0.5476, 0.5691, 0.8016], ["Al", 0.2469, 0.22, 0.5862], ["O", 0.8132, 0.3985, 0.4625], ["O", 0.3923, 0.7569, 0.5082], ["Al", 0.4831, 0.4999, 0.7422], ["O", 0.0806, 0.3776, 0.3656], ["Al", 0.9995, 0.39, 0.8602], ["O", 0.6532, 0.8003, 0.5671], ["O", 0.6643, 0.8212, 0.4655], ["Al", 0.3363, 0.2861, 0.4806], ["O", 0.3822, 0.8922, 0.3006], ["O", 0.533, 0.9104, 0.6962], ["O", 0.9194, 0.2162, 0.8873], ["O", 0.8988, 0.9663, 0.8679], ["O", 0.9171, 0.8965, 0.2787], ["La", 0.5635, 0.584, 0.619], ["O", 0.0312, 0.8082, 0.6752], ["Al", 0.8684, 0.4325, 0.5242], ["O", 0.0661, 0.7682, 0.2659], ["La", 0.3745, 0.0388, 0.366], ["La", 0.5671, 0.5867, 0.4463], ["La", 0.0702, 0.9364, 0.8469], ["O", 0.8198, 0.1477, 0.7945], ["O", 0.7675, 0.2987, 0.5679], ["O", 0.3542, 0.7945, 0.8196], ["Al", 0.6489, 0.3427, 0.4329], ["Al", 0.9906, 0.231, 0.6282], ["Al", 0.9262, 0.5892, 0.2585], ["O", 0.9401, 0.8721, 0.5756], ["O", 0.6704, 0.8603, 0.8128], ["O", 0.8178, 0.8017, 0.7496], ["Al", 0.6431, 0.3214, 0.7393], ["O", 0.4246, 0.2537, 0.33], ["Al", 0.6941, 0.1182, 0.5727], ["Al", 0.7176, 0.7212, 0.8046], ["O", 0.1847, 0.8233, 0.8915], ["La", 0.0985, 0.4149, 0.7295], ["O", 0.2596, 0.6532, 0.7114], ["La", 0.1017, 0.3762, 0.4495], ["O", 0.9661, 0.4982, 0.2143], ["O", 0.3831, 0.3639, 0.6166], ["O", 0.3687, 0.0369, 0.6944], ["O", 0.4689, 0.7104, 0.8865], ["O", 0.1155, 0.265, 0.5825], ["O", 0.1451, 0.8073, 0.3542], ["La", 0.9663, 0.6282, 0.4062], ["La", 0.4323, 0.7028, 0.3281], ["Al", 0.8784, 0.5494, 0.807], ["O", 0.5999, 0.1854, 0.4026], ["O", 0.2153, 0.2265, 0.4306], ["Al", 0.5774, 0.8408, 0.5168], ["La", 0.2661, 0.1753, 0.7097], ["Al", 0.0461, 0.4427, 0.3105], ["O", 0.6974, 0.4995, 0.3987], ["O", 0.5125, 0.3381, 0.469], ["O", 0.2997, 0.3971, 0.7525], ["Al", 0.8026, 0.0395, 0.848], ["O", 0.7515, 0.5959, 0.6622], ["O", 0.3166, 0.9329, 0.4556], ["Al", 0.3278, 0.7768, 0.4468], ["Al", 0.0831, 0.8981, 0.6177], ["Al", 0.8549, 0.7587, 0.6905], ["O", 0.5856, 0.2146, 0.7913], ["O", 0.8298, 0.6678, 0.8317], ["O", 0.2825, 0.1621, 0.5297], ["O", 0.3931, 0.4765, 0.2779], ["O", 0.0467, 0.311, 0.2723], ["La", 0.5978, 0.4703, 0.3182], ["O", 0.8038, 0.8672, 0.6578], ["La", 0.3616, 0.9892, 0.5352], ["Al", 0.812, 0.915, 0.5954], ["O", 0.4009, 0.671, 0.6214], ["O", 0.659, 0.7397, 0.3011], ["La", 0.2234, 0.278, 0.3335], ["O", 0.17, 0.0009, 0.7706], ["O", 0.1902, 0.0759, 0.627], ["H", 0.6808, 0.8696, 0.1989], ["H", 0.0459, 0.5528, 0.1931], ["H", 0.3689, 0.4753, 0.2433], ["H", 0.0282, 0.3147, 0.2374], ["H", 0.2453, 0.8596, 0.9202], ["H", 0.1095, 0.1871, 0.8801], ["H", 0.5268, 0.7155, 0.9143], ["H", 0.9195, 0.2018, 0.9227]]}, "definitions": "The barrier for holes is the channel's valence edge less the insulator's, and that for electrons is the insulator's conduction edge less the channel's. By our own rule, the glass's valence edge passes over one filled level for every 20 anions, which in oxides usually puts it 0.2 to 0.7 eV under the highest, and with nitrogen can put it further. Its conduction edge passes over up to as many empty levels that are spread over fewer than ten atoms.", "run_times": ["r²SCAN and HSE06 on the channel in our DFT code, 2 runs (3 to 12 atoms): 8 to 30 s each on 16 vCPUs (AMD EPYC, Intel Xeon).", "melt, quench and vibrations of the glass with PET-MAD, 6 runs (105 atoms): 1,071 to 1,302 s each on 4 vCPUs (Intel Xeon).", "r²SCAN relaxation of the glass in our DFT code, 6 runs (105 atoms): 210 to 512 s each on 16 vCPUs (AMD EPYC, Intel Xeon).", "levels of the glass in our DFT code, once with HSE06 and twice with dielectric-dependent PBE0, 6 runs (105 atoms): 208 to 375 s each on 16 vCPUs (AMD EPYC).", "melt and quench of the film with PET-MAD, 16 runs (132 atoms): 715 to 2,757 s each on 4 vCPUs (AMD EPYC, Intel Xeon).", "relaxation of the sheet on the film with PET-MAD and D3, 16 runs (168 atoms): 293 to 1,116 s each on 4 vCPUs (AMD EPYC, Intel Xeon).", "r²SCAN+rVV10 relaxation of the stack in our DFT code, 16 runs (168 atoms): 71 to 252 s each on 16 vCPUs (AMD EPYC, Intel Xeon)."]}